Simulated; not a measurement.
{"formula": "AgAu6In", "space_group": "Amm2", "property": "optical response and colour of a metal", "method": {"name": "r²SCAN", "program": "dft", "known_error": "In our tests on 21 metals, its reflectance near 633 nm missed the measured one by 4 percentage points in the median, but by 19 to 28 in copper, TiN and AuAl₂, and in an earlier test by 38 in VN."}, "notes": ["The spectrum is that of independent particles, without local fields or spin–orbit coupling. The free electrons' damping isn't calculated, but taken as 0.1 eV. The transitions between bands are smeared by 0.1 eV, and their lifetimes, which would smooth peaks and dips, are left out.", "A reflectance is a flat surface's at normal incidence, and the colour is that of its mirror reflection in daylight. They and ε are means over polarisations. The film is free-standing and has that mean ε, and the sunlight is AM1.5G. The sphere is far smaller than the wavelength, and a value for a range is a mean over photon energy.", "r²SCAN puts the filled d bands of Au too high, so any transitions from them begin too low, in a true metal by some tenths of an eV.", "The lowest plasmon is taken as the first energy at which ε₁ rises through zero with an ε₂ under 2, or under 5 if that zero is sharp."], "values": {"unscreened_plasma_energy_of_free_electrons_eV": 7.47, "polarisation_of_plasmon_and_onset": "none, as they are those of the mean ε", "lowest_plasmon_eV": null, "interband_onset_eV": null, "reflectance_percent": {"450 nm": 53, "550 nm": 70, "633 nm": 78, "650 nm": 79}, "permittivity_at_633_nm": {"ε1": -13, "ε2": 7.6}, "interband_ε2": {"0.5 eV": 106, "0.75 eV": 33, "1 eV": 15, "1.25 eV": 7.6, "1.5 eV": 5.6, "2 eV": 6.9, "3 eV": 7.7, "5 eV": 4.4}, "plasmonic_quality_−ε1/ε2_at_633_nm": 1.7, "colour_CIELAB": {"L*": 87, "a*": 0, "b*": 15, "C*": 15}, "sunlight_absorbed_by_an_opaque_piece_percent": 20, "daylight_through_a_10_nm_film_percent": 42, "width_of_hyperbolic_range_eV": 0.0, "absorption_of_a_small_sphere_in_water_um2_per_um3": {"400 to 700 nm": 27, "700 to 1350 nm": 1.6}, "mean_interband_ε2_from_800_to_2500_nm": 25}, "structure": {"cell": {"a": 4.115, "b": 8.311, "c": 8.385}, "sites": [["Ag", "2a", 0, 0, 0], ["Au", "2a", 0, 0, 0.4919], ["Au", "2b", 0.5, 0, 0.2438], ["Au", "4d", 0, 0.248, 0.743], ["Au", "4e", 0.5, 0.2447, 0.9897], ["In", "2b", 0.5, 0, 0.7382]], "relaxed_in": "r²SCAN", "starting_structure": "a calculated one from the Alexandria database"}, "ground_state": {"method": "r²SCAN", "program": "dft", "energy_above_hull_meV_per_atom": 16, "magnetic_order": "none"}, "notes_on_the_results": {"notes": ["The free electrons' plasma energy is 7.47 eV (7.4 along a, 7.5 along b and 7.5 along c). The mean ε₁ first rises through zero at 5.04 eV, but with an ε₂ of 4.5 that is too damped to count as a plasmon. With such a loss a zero counts only if its width is under a fifth of its energy, and this one's width is more than that energy. The mean ε has no plasmon up to 23 eV.", "Up to 8 eV, the mean ε₂ of the transitions between bands has a local peak of 7.8 at 2.9 eV. It is already over 1 at 0.3 eV, the lowest energy that is looked at, so no onset is given.", "The absorption of a small sphere of it in water has no strong, clear peak between 0.5 and 5 eV, but rises to 74 μm² per μm³ by 5 eV. The sphere's plasmon needs ε₁ near −3.5 and a small ε₂.", "From 7.05 eV to 7.59 eV, ε₁ is negative for one polarisation and positive for another, and that is the widest of several such stretches. But to count as hyperbolic it has to be larger in size than ε₂ in both, and no such range is 0.05 eV wide. Within that stretch it comes nearest at 7.48 eV, where ε is 0.20 + 4.3i along a, −0.16 + 4.0i along b and −0.08 + 4.1i along c."]}, "run_times": {"this_property": ["r²SCAN single point with independent-particle optics (8 atoms, 448 k-points, 112-point k-mesh for the optics, 119 bands, k·p interpolation between the k-points): 1.8 min on 4 vCPUs (AMD EPYC)."]}}